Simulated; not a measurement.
{"formula": "Na2Os2O7", "space_group": "Imma", "property": "Bader charges", "method": {"name": "r²SCAN, with Bader's analysis of the density", "program": "our DFT code", "known_error": "In our tests on over 100 crystals, our DFT code's and VASP's mean charges of an element differed by 0.01 e in the median, and by about 0.3 e at most, in perchlorates, where our DFT code's match a calculation with all the electrons."}, "notes": ["Sites are numbered by element in the order of the structure's list, and are given only where an element's atoms differ by 0.05 e or more.", "A Bader charge is not an oxidation state: in a salt it's usually smaller, and in an alloy it also counts how the atoms share the space.", "Our own script averages the atoms' charges, and gives any maximum of the density on a bond between two like atoms of a non-metal or metalloid to those atoms.", "Electrons between the atoms, as in an electride, count as an atom's unless the density has a maximum there.", "The values leave out spin–orbit coupling.", "The remaining notes are on the crystal's structure and ground state.", "Without a U, r²SCAN can turn an insulating oxide or halide with moments into a metal.", "The magnetic orders were compared without spin–orbit coupling, which is strong on Os, and can change which is lowest.", "r²SCAN can give a metal moments that are too large, or that the real one lacks, and can choose the wrong order."], "structure": {"cell": {"a": 7.237, "b": 10.001, "c": 7.422}, "sites": [["Na", "4a", 0, 0, 0], ["Na", "4c", 0.25, 0.25, 0.25], ["Os", "4b", 0, 0, 0.5], ["Os", "4d", 0.25, 0.25, 0.75], ["O", "4e", 0, 0.25, 0.8204], ["O", "8h", 0, 0.0801, 0.2859], ["O", "16j", 0.2059, 0.1177, 0.5711]], "relaxed_in": "r²SCAN", "starting_structure": "a calculated one from the Alexandria database"}, "values": {"mean_charges_e": {"Na": 0.9, "Os": 2.62, "O": -1.01}, "charges_of_unlike_sites_e": {"O1": -1.0, "O2": -0.97, "O3": -1.03}, "mean_basin_volumes_Å3": {"Na": 8.7, "Os": 10.0, "O": 13.8}}, "ground_state": {"method": "r²SCAN", "program": "our DFT code", "energy_above_hull_meV_per_atom": 0, "magnetic_order": "antiferromagnetic"}, "run_times": {"this_property": ["Our DFT code, r²SCAN single point with Bader charges (44 atoms, 200 k-points, spin-polarised): 1.7 min on 16 vCPUs (AMD EPYC)."]}}